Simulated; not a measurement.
{"formula": "CaP2O6", "space_group": "C2/c", "property": "band gap", "method": {"name": "HSE06, without phonons or spin–orbit coupling, but for the values that name the coupling", "program": "dft"}, "notes": ["Coordinates of k are in the reciprocal axes of the conventional cell."], "caution": "The crystal's structure or ground state is in some doubt; see the notes after the results.", "values": {"band_gap_eV": 7.59, "gap_type": "indirect, but nearly direct", "valence_top_at": "zone-boundary point k = (1, 0, 0)", "conduction_bottom_at": "Γ", "least_direct_gap_eV": 7.6, "least_direct_gap_at": "Γ", "band_gap_with_spin_orbit_eV": 7.59}, "structure": {"cell": {"a": 10.426, "b": 9.723, "c": 4.954, "beta": 104.77}, "sites": [["Ca", "4e", 0, 0.1305, 0.25], ["P", "8f", 0.2189, 0.4163, 0.224], ["O", "8f", 0.1328, 0.0698, 0.6929], ["O", "8f", 0.1581, 0.278, 0.2042], ["O", "8f", 0.1589, 0.4935, 0.935]], "relaxed_in": "r²SCAN", "starting_structure": "a calculated one from the Alexandria database"}, "ground_state": {"method": "r²SCAN", "program": "dft", "energy_above_hull_meV_per_atom": 15, "band_gap_eV": 6.42, "magnetic_order": "none"}, "notes_on_the_results": {"notes": ["Spin–orbit coupling doesn't change the gap in r²SCAN on this structure, and so is taken not to change HSE06's.", "The remaining notes are on the crystal's structure and ground state.", "The crystal lies 15 meV per atom above another structure of this formula, a measured one (COD 4000621) in space group Cc."], "on_the_method": {"known_error": "In our tests on 19 crystals other than halides to which it gave over 6 eV, HSE06 missed the measured gap, mostly an edge of absorption, by 0.65 eV on average, and was usually too narrow."}}, "run_times": {"this_property": ["HSE06 single point with band energies (18 atoms, 24 k-points, bands at 2 k-points): 15 s on 16 vCPUs (AMD EPYC).", "r²SCAN+SOC single point with band energies (18 atoms, 40 k-points, with a search for the band edges over many further k-points): 11 s on 16 vCPUs (AMD EPYC).", "Together these used 6.9 vCPU-minutes.", "Of these, the runs added for a study of the band edges with spin–orbit coupling (methods run: r²SCAN+SOC) used 2.9 vCPU-minutes.", "A calculation may also rest on runs that weren't added for it."]}}